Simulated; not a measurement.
{"formula": "CuAs2O6", "space_group": "C2/c", "property": "magnetic ground state among collinear orders", "method": {"name": "r²SCAN+U (U = 3 eV on Cu)", "program": "dft", "known_error": "It can choose the wrong order, or give one to a crystal that really has none, and on three antiferromagnets of divalent Cu in our tests, r²SCAN with a U made the strongest coupling 1.3 to 1.9 times the measured one. Its competing phases and elements may have used any of our builds. Put on one zero, their energies agreed within 0.13 meV per atom in nine of ten, but about one magnetic run in fifty ended in another state."}, "notes": ["The moments are spins alone, and a site's is that within a sphere whose radius is about 0.4 of its atom's shortest bond.", "In our tests on ten oxides and oxychlorides of divalent Cu, the gap in r²SCAN with a U missed measured ones by 0.4 eV on average, and was from 1.0 too narrow to 0.4 too wide."], "caution": "Some of these results are doubtful; see the notes after them.", "values": {"magnetic_order": "antiferromagnetic", "kind_of_order_is_decided_in_this_method": true, "net_moment_μB_per_formula_unit": 0.0, "site_moments_μB": {"Cu": [0.77, -0.77]}, "list_of_orders": [{"order": "the ground state's order (spins opposed in all of the Cu–Cu pairs at 3.21 Å, all at 5.58 Å and none at 6.87 Å)", "energy_meV_per_magnetic_atom": -6.9}, {"order": "spins opposed in all of the Cu–Cu pairs at 3.21 Å, half at 5.58 Å and half at 6.87 Å", "energy_meV_per_magnetic_atom": -6.5}, {"order": "spins opposed in all of the Cu–Cu pairs at 3.21 Å, none at 5.58 Å and all at 6.87 Å", "energy_meV_per_magnetic_atom": -6.0}, {"order": "spins opposed in half of the Cu–Cu pairs at 3.21 Å, all at 5.58 Å and half at 6.87 Å", "energy_meV_per_magnetic_atom": -3.8}, {"order": "parallel spins", "energy_meV_per_magnetic_atom": 0}]}, "structure": {"cell": {"a": 10.379, "b": 8.989, "c": 5.271, "beta": 111.04}, "sites": [["Cu", "4e", 0, 0.1021, 0.25], ["As", "8f", 0.2182, 0.4011, 0.2535], ["O", "8f", 0.1105, 0.0798, 0.633], ["O", "8f", 0.1441, 0.4969, 0.4551], ["O", "8f", 0.1558, 0.2323, 0.1981]], "relaxed_in": "r²SCAN+U (U = 3 eV on Cu)", "starting_structure": "a calculated one from the Alexandria database"}, "ground_state": {"method": "r²SCAN+U", "program": "dft", "energy_above_hull_meV_per_atom": 30}, "notes_on_the_results": {"notes": ["By their coarse meshes of k-points, the list's energies can be several meV off.", "The crystal lies 30 meV per atom above another structure of this formula, one from Alexandria in space group C2/m.", "Spins are opposed in all of the Cu–Cu pairs at 3.21 Å. The spins form alternating (001) layers, 2.5 Å apart.", "This is the lowest state found from 11 collinear starts. The list's distances and energies, per Cu, are from rougher runs with fewer k-points, on the structure relaxed from parallel spins. With the full k-points, and relaxed only where that promised a gain, this state lies 6.8 meV per Cu below parallel spins. Relaxing this order promised next to no gain, so its structure is the one to which the parallel start relaxed. The list leaves out further states, from −3.4 up.", "The electrons with a U may settle in several states, and this is the lowest that a search found in this cell."]}}